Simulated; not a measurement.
{"formula": "Cs2Na3Cl5", "space_group": "Immm", "property": "effective masses", "method": {"name": "r²SCAN+rVV10 without spin–orbit coupling or phonons, as the bare bands' conductivity masses, averaged over each edge's carriers at 300 K", "program": "The DFT code and BoltzTraP2 26.3.1", "known_error": "We have no test on bands as narrow as its holes', whose masses depend strongly on the functional, and whose real carriers often hop as small polarons, while in our tests the electrons' masses of 12 semiconductors were 8% off HSE06's."}, "notes": ["A carrier's mass is the harmonic mean over directions.", "The distance to the next band is the least at one k-point, among the states within 0.1 eV of the edge.", "The remaining notes are on the crystal's structure and ground state.", "The gap of a halide in r²SCAN+rVV10 is typically 25 to 35% too narrow, by our tests."], "structure": {"cell": {"a": 4.438, "b": 5.489, "c": 24.918}, "sites": [["Cs", "4i", 0, 0, 0.3902], ["Na", "2a", 0, 0, 0], ["Na", "4i", 0, 0, 0.2156], ["Cl", "2d", 0.5, 0, 0.5], ["Cl", "4i", 0, 0, 0.1077], ["Cl", "4j", 0.5, 0, 0.2781]], "relaxed_in": "r²SCAN+rVV10", "starting_structure": "a calculated one from the Open Quantum Materials Database"}, "values": {"electron_mass_mₑ": 0.59, "electron_masses_by_direction_mₑ": {"along a": 0.51, "along b": 0.54, "along c": 0.79}, "electron_density_of_states_mass_mₑ": 0.58, "effective_density_of_conduction_states_at_300_K_per_cm3": 1.1e+19, "conduction_bottom_at": "Γ", "distance_to_the_next_conduction_band_eV": 1.2, "hole_mass_mₑ": 11, "hole_masses_by_direction_mₑ": {"along b": 5.0, "along a": 30, "along c": 36}, "hole_density_of_states_mass_mₑ": 18, "effective_density_of_valence_states_at_300_K_per_cm3": 1.9e+21, "valence_top_at": "Γ", "distance_to_the_next_valence_band_eV": 0.0}, "ground_state": {"method": "r²SCAN+rVV10", "program": "dft", "energy_above_hull_meV_per_atom": 61, "magnetic_order": "none"}, "run_times": {"this_property": ["r²SCAN+rVV10 single point with band energies, 5 runs (10 atoms, 35 k-points): from 5 s (bands at 142 k-points) to 22 s (bands at 320 k-points) on 16 vCPUs, summing to 58 s.", "BoltzTraP2, band interpolation and Boltzmann transport (10 atoms, 9 bands, 375 irreducible k-points): 6 s on 4 vCPUs (AMD EPYC).", "Together these used 16 vCPU-minutes."]}}